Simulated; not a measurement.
{"formula": "LaN", "space_group": "Fm-3m", "property": "Seebeck coefficient against doping and temperature", "of": {"carriers": "electrons"}, "method": {"name": "Boltzmann equation at a constant relaxation time, on r²SCAN's bands with spin–orbit coupling", "program": "The DFT code and BoltzTraP2 26.3.1", "known_error": "In our tests on six undoped semimetals at 300 K, it had the wrong sign in four, and missed the measured coefficients by 9 to 177 μV/K. In later tests with the DFT code on ScAs and WSi₂, whose bands overlap by over 1 eV, it had the right signs, and missed their small coefficients by up to 7 μV/K. In our tests on 18 doped crystals with gaps under 1 eV in r²SCAN, it missed 76 measured coefficients by 24 μV/K in the median, and nine in ten by under 100."}, "notes": ["BoltzTraP2 interpolated the bands from 165 k-points that symmetry leaves distinct, and misses further points near the edges by about 1 meV.", "The undoped values hang on the gap, and the coefficient above all on the assumption that electrons and holes have the same relaxation time.", "Each mass is that of one parabolic band with as many electrons and the same conductivity or Seebeck coefficient. Those are of the electrons alone, and count the undoped crystal's own among them.", "While one sign of carrier conducts, the coefficient depends on how the relaxation time changes with energy, and not on its length. The second set of values has scattering in proportion to the density of states, which in doped crystals missed measurements by more, nearly always falling short, and sometimes had the wrong sign.", "The highest power factor is sought among the dopings of 10¹⁷ to 10²¹ per cm³ that give the coefficient the carriers' own sign, and leave the Fermi level within 0.5 eV of the gap.", "Doping only moves the Fermi level in the static crystal's bands, which is crude at 10²¹ per cm³. Phonon drag and polarons are left out, and whether the crystal can be so doped or so heated isn't calculated.", "The remaining notes are on the crystal's structure and ground state.", "A real form can lie above another if it is made at high pressure or temperature. DFT can also misrank two forms, as r²SCAN puts rutile above anatase, and hcp Co above bcc."], "caution": "Some of these results are doubtful; see the notes after them.", "values": {"net_doping_per_cm3": [1e+18, 1e+19, 1e+20, 1e+21], "seebeck_coefficient_microvolt_per_K": {"300 K": [-181, -230, -93, -27], "600 K": [-82, -115, -151, -54], "900 K": [-58, -69, -134, -79]}, "seebeck_coefficient_with_scattering_by_density_of_states_microvolt_per_K": {"300 K": [-240, -184, -53, -12], "600 K": [-159, -159, -104, -25], "900 K": [-134, -134, -120, -39]}, "conductivity_over_relaxation_time_1e18_per_ohm_m_s": {"300 K": [0.4, 1.2, 9.7, 68], "600 K": [3.2, 3.4, 9.4, 67], "900 K": [8.4, 8.6, 12, 66]}, "undoped_seebeck_coefficient_microvolt_per_K": {"300 K": -131, "600 K": -78, "900 K": -57}, "undoped_seebeck_coefficient_with_scattering_by_density_of_states_microvolt_per_K": {"300 K": -231, "600 K": -158, "900 K": -134}, "undoped_conductivity_over_relaxation_time_1e18_per_ohm_m_s": {"300 K": 0.36, "600 K": 3.1, "900 K": 8.4}, "undoped_carriers_of_each_sign_per_cm3": {"300 K": 2.3e+18, "600 K": 2.3e+19, "900 K": 6.9e+19}, "fermi_level_above_the_conduction_band_bottom_eV": {"300 K": [-0.04, 0.0, 0.1, 0.4], "600 K": [-0.02, -0.01, 0.08, 0.4], "900 K": [0.0, 0.01, 0.06, 0.38]}, "conductivity_mass_in_electron_masses": {"300 K": [0.25, 0.25, 0.29, 0.41], "600 K": [0.29, 0.29, 0.31, 0.42], "900 K": [0.33, 0.33, 0.34, 0.42]}, "seebeck_mass_in_electron_masses": {"300 K": [0.66, 0.66, 0.71, 0.9], "600 K": [0.72, 0.72, 0.75, 0.91], "900 K": [0.77, 0.77, 0.79, 0.91]}, "highest_power_factor_over_relaxation_time_1e10_W_per_m_K2_s": {"300 K": 8.8, "600 K": 24, "900 K": 43}, "doping_at_that_power_factor_per_cm3": {"300 K": 5e+19, "600 K": 2e+20, "900 K": 6e+20}, "seebeck_coefficient_at_that_power_factor_microvolt_per_K": {"300 K": -135, "600 K": -114, "900 K": -103}, "gap_of_these_bands_eV": 0.12}, "structure": {"cell": {"a": 5.305}, "sites": [["La", "4a", 0, 0, 0], ["N", "4b", 0.5, 0.5, 0.5]], "relaxed_in": "r²SCAN", "starting_structure": "a measured one from the Crystallography Open Database"}, "ground_state": {"method": "r²SCAN", "program": "dft", "energy_above_hull_meV_per_atom": 12, "magnetic_order": "none"}, "notes_on_the_results": {"notes": ["The undoped crystal's own electrons and holes change the coefficient by 10 μV/K or more up to 10¹⁹ per cm³ at 300 K, up to 10²⁰ at 600 K and up to 10²⁰ at 900 K, and the second set's often at heavier doping and lower temperature too. Those values hang on the gap, and on giving electrons and holes the same relaxation time. r²SCAN usually makes a gap too narrow. HSE06 gives these bands a gap of 0.65 eV.", "The bands have a gap of 0.12 eV, against a gap of 0.20 eV without spin–orbit coupling. A narrow gap or an overlap can change much with the method, and these results with it. r²SCAN puts empty f bands too low and filled ones too high, so these results would be unreliable if the narrow f bands of La lay near a band edge, which this calculation doesn't tell.", "Within 0.3 eV of their bottom, the conduction bands have minima at X (3 valleys). Valleys with a barrier of under 15 meV between them count as one.", "The remaining notes are on the crystal's structure and ground state.", "The crystal lies 12 meV per atom above another structure of this formula, one from our own calculations in space group I4mm.", "In r²SCAN, a gap as narrow as this crystal's is often half the real one, or less."]}, "run_times": {"this_property": ["r²SCAN+SOC single point with band energies, 4 runs (2 atoms, 8×8×8 k-mesh): from 6 s (bands at 45 k-points) to 7 s (bands at 63 k-points) on 4 vCPUs (AMD EPYC), summing to 26 s.", "BoltzTraP2, band interpolation and Boltzmann transport (2 atoms, 4 bands, 165 irreducible k-points): 20 s on 4 vCPUs (AMD EPYC).", "BoltzTraP2, band interpolation and search for valleys (2 atoms, 4 bands, 165 irreducible k-points): 21 s on 4 vCPUs (AMD EPYC).", "Together these used 4.5 vCPU-minutes."]}}